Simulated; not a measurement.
{"formula": "Ra(H2PO2)2", "space_group": "Ccce", "property": "relaxed structure and formation energy", "method": {"name": "r²SCAN+rVV10", "program": "dft", "known_error": "On layered crystals in our tests, it missed measured formation enthalpies by 0.08 eV per atom and volumes by 1.9% on average."}, "notes": ["The values with spin–orbit coupling rest on a further run, with no atom moved. All the others leave it out.", "The hull is built from a list of measured and predicted phases of these elements, in the same method. Most of those were relaxed by a learned potential and then loosely by DFT, which in a few left the potential's cell as it was.", "The formation energy leaves out zero-point energy, which matters with so much hydrogen.", "The formation energy is relative to bcc Ra, H₂ molecules, black P (measured enthalpies usually start from red P or else from white P, which lies higher) and O₂ molecules.", "Our list of phases has no other structure of this formula, so none was compared.", "Nearly all the compounds of Ra from which the hull is built are copies of like elements' compounds, so a missing competing phase is likelier than usual.", "Radium has no stable isotope, so this crystal is radioactive.", "The gap in r²SCAN+rVV10 is typically 20 to 30% too narrow, by our tests."], "values": {"formation_energy_eV_per_atom": -1.617, "energy_above_hull_meV_per_atom": 59, "cohesive_energy_eV_per_atom": 4.3, "band_gap_eV": 5.13, "gap_is_direct": false, "least_direct_gap_eV": 5.35, "density_g_per_cm3": 3.94, "volume_Å3_per_atom": 13.63, "magnetic_order": "none", "formation_energy_with_spin_orbit_eV_per_atom": -1.616, "band_gap_with_spin_orbit_eV": 5.11, "least_direct_gap_with_spin_orbit_eV": 5.35, "dimensions_of_bonding": 2, "is_polar": false, "nearest_neighbours_Å": {"H–P": 1.41, "P–O": 1.51, "Ra–O": 2.85}, "neighbours": {"Ra": "8 O at 2.85 Å [RaO₈ square antiprism]", "H": "1 P at 1.41 Å", "P": "2 H at 1.41 Å and 2 O at 1.51 Å (O–P–O 118°)", "O": "1 P at 1.51 Å and 2 Ra at 2.85 Å"}, "lowest_mixture_of_other_formulas": [{"formula": "RaHPO4", "space_group": "Pnma", "share_of_atoms": 0.636, "formation_energy_eV_per_atom": -2.618, "structure_is_by_analogy": true}, {"formula": "PH3", "space_group": "Pnma", "share_of_atoms": 0.364, "formation_energy_eV_per_atom": -0.027, "structure_is_from": "our own calculations"}], "energy_above_that_mixture_meV_per_atom": 59}, "structure": {"origin_choice": 2, "cell": {"a": 6.426, "b": 14.903, "c": 6.264}, "sites": [["Ra", "4a", 0, 0.25, 0.25], ["H", "16i", 0.1171, 0.0388, 0.6213], ["P", "8f", 0, 0.5978, 0.25], ["O", "16i", 0.147, 0.1503, 0.8919]], "relaxed_in": "r²SCAN+rVV10", "before_relaxation": {"source": "a guess, made by putting other elements into another crystal's structure, with its cell estimated from like compounds, by learned potentials and a fit to DFT's volumes", "space_group": "Ccce", "origin_choice": 2, "cell": {"a": 6.347, "b": 16.09, "c": 6.299}, "sites": [["Ra", "4a", 0, 0.25, 0.25], ["H", "16i", 0.1234, 0.0517, 0.6249], ["P", "8f", 0, 0.6061, 0.25], ["O", "16i", 0.145, 0.1554, 0.8949]]}}, "notes_on_the_results": {"notes": ["DFT reaches this structure both by itself and after a learned potential has taken the relaxation's first steps. No distortion of lower symmetry was looked for, except any that an order of spins or orbitals brings, so the crystal may be unstable against one.", "Through its 8 O, Ra shares edges with 4 Ra, and corners with 8 P. Through its 2 H and 2 O, P shares corners with 4 Ra.", "The strongest bonds, judged by their lengths, form layers, and the shortest contact between those is H–H at 2.06 Å.", "The relaxed crystal is itself among the listed phases, one built by analogy with a form of BaH₄P₂O₄.", "No moments survive from a start with parallel spins.", "The band gap is indirect, from a point near k = (0, 0, 0.2) to the zone-boundary point k = (0, 1, 0). The least direct gap lies at the zone-boundary point k = (0, 1, 0). Here k is in the reciprocal axes of the conventional cell."]}, "run_times": {"relaxation_and_ground_state": ["The learned potential PET-MAD, first guess at the structure, which DFT may not use (22 atoms): 20 s on 4 vCPUs (Intel Xeon).", "r²SCAN+rVV10 single point, 3 runs (22 atoms): from 29 s (24 k-points) to 1.8 min (36 k-points, spin-polarised) on 4 vCPUs (Intel Xeon), summing to 3.8 min.", "r²SCAN+rVV10 relaxation, 4 runs (22 atoms): from 11 s (144 k-points, 2 steps) to 3.0 min (36 k-points, 15 steps) on 16 vCPUs, summing to 5.3 min.", "r²SCAN+rVV10 single point with band energies (22 atoms, 36 k-points, bands at 63 k-points): 24 s on 16 vCPUs (Intel Xeon).", "r²SCAN+rVV10 single point with band energies (22 atoms, 36 k-points, bands at 11 k-points): 39 s on 4 vCPUs (Intel Xeon).", "r²SCAN+rVV10+SOC single point with band energies (22 atoms, 24 k-points, bands at 11 k-points): 54 s on 16 vCPUs (Intel Xeon).", "Together these used 2.1 vCPU-hours."]}}